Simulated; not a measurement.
{"formula": "Zn5Se4S", "space_group": "R3m", "property": "band gap under pressure", "method": {"name": "r²SCAN, from cells of slightly less and more volume with the shape and atoms relaxed, at 0 K", "program": "dft", "known_error": "In our tests of r²SCAN on nine mostly stiff crystals without moments, the gap's dE/d ln V was on average 1.0 eV from the measured one and its dE/dP 7 meV per GPa, though a soft crystal's error per GPa can be many times that."}, "notes": ["The remaining notes are on the crystal's structure and ground state.", "The gap in r²SCAN is typically 20 to 30% too narrow, by our tests."], "values": {"gap_slope_with_pressure_meV_per_GPa": 59.5, "gap_slope_with_log_volume_eV": -4.02, "least_direct_gap_slope_with_log_volume_eV": -4.02, "hydrostatic_bulk_modulus_GPa": 67.6}, "structure": {"cell": {"a": 3.967, "c": 48.601}, "sites": [["Zn", "3a", 0, 0, 0], ["Zn", "3a", 0, 0, 0.1978], ["Zn", "3a", 0, 0, 0.3956], ["Zn", "3a", 0, 0, 0.5988], ["Zn", "3a", 0, 0, 0.7968], ["Se", "3a", 0, 0, 0.1474], ["Se", "3a", 0, 0, 0.5484], ["Se", "3a", 0, 0, 0.7464], ["Se", "3a", 0, 0, 0.9494], ["S", "3a", 0, 0, 0.3476]], "relaxed_in": "r²SCAN", "starting_structure": "a calculated one from the Materials Project"}, "ground_state": {"method": "r²SCAN", "program": "dft", "energy_above_hull_meV_per_atom": 8, "band_gap_eV": 1.89, "magnetic_order": "none"}, "notes_on_the_results": {"notes": ["With 2% less and more volume (steps of 0.02 in ln V), and the shape and atoms relaxed, the pressure changes by +1.41 and −1.29 GPa, which is a bulk modulus of 67.6 GPa. Each 1% of volume changes a by 0.34% and c by 0.33%.", "The r²SCAN gap changes by +81 meV when squeezed and by −80 meV when stretched, so dE/d ln V is −4.02 eV and dE/dP is 59.5 meV per GPa.", "The gap stays direct, so the least direct gap has nearly the same slope."]}, "run_times": {"this_property": ["r²SCAN relaxation in a fixed cell, 5 runs (10 atoms, 200 k-points): from 7 s (1 step) to 51 s (5 steps) on 16 vCPUs (AMD EPYC), summing to 97 s.", "r²SCAN single point with band energies, 3 runs (10 atoms, 49 k-points): from 9 s (bands at 25 k-points) to 21 s (bands at 34 k-points) on 4 vCPUs (AMD EPYC), summing to 50 s.", "Together these used 29 vCPU-minutes."]}}